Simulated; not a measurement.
{"formula": "SrLaPt2P2", "space_group": "P-3m1", "property": "relaxed structure and formation energy", "method": {"name": "r²SCAN", "program": "our DFT code", "known_error": "On compounds other than oxides and halides in our tests, it missed measured formation enthalpies by 0.06 eV per atom and volumes by 1.6% on average. Its competing phases and elements may have used any of our builds. Put on one zero, their energies agreed within 0.13 meV per atom in nine of ten, but about one magnetic run in fifty ended in another state."}, "notes": ["A learned potential took the relaxation's first steps, and DFT finished it. No distortion of lower symmetry was looked for, except any that an order of spins or orbitals brings, so the crystal may be unstable against one.", "The values with spin–orbit coupling rest on a further run, with no atom moved. All the others leave it out. In our tests on six compounds, our DFT code and VASP differed by 0.01 eV per atom on average in the coupling's effect on the formation energy.", "The hull is built from a list of measured and predicted phases of these elements, in the same method. Most of those were relaxed by a learned potential and then loosely by DFT, which in a few left the potential's cell as it was.", "In our tests the cohesive energies of 22 transition metals missed by 0.4 eV per atom on average, and a compound carries its elements' errors in proportion.", "The states at the Fermi level are averaged over about 0.1 eV.", "Our list of phases has no other structure of this formula, so none was compared."], "structure": {"cell": {"a": 4.173, "c": 8.595}, "sites": [["Sr", "1a", 0, 0, 0], ["La", "1b", 0, 0, 0.5], ["Pt", "2d", "1/3", "2/3", 0.2563], ["P", "2d", "1/3", "2/3", 0.7404]], "relaxed_in": "r²SCAN", "before_relaxation": {"source": "a calculated one from the Alexandria database", "space_group": "P-3m1", "cell": {"a": 4.191, "c": 8.607}, "sites": [["Sr", "1a", 0, 0, 0], ["La", "1b", 0, 0, 0.5], ["Pt", "2d", "1/3", "2/3", 0.2554], ["P", "2d", "1/3", "2/3", 0.7366]]}}, "values": {"formation_energy_eV_per_atom": -1.411, "energy_above_hull_meV_per_atom": 0, "cohesive_energy_eV_per_atom": 5.39, "band_gap_eV": 0.0, "states_at_fermi_level_per_eV_per_atom": 0.19, "unenhanced_sommerfeld_coefficient_mJ_per_K2_per_mol_of_atoms": 0.46, "density_g_per_cm3": 8.69, "volume_Å3_per_atom": 21.61, "magnetic_order": "none", "formation_energy_with_spin_orbit_eV_per_atom": -1.399, "band_gap_with_spin_orbit_eV": 0.0, "states_at_fermi_level_with_spin_orbit_per_eV_per_atom": 0.2, "dimensions_of_bonding": 3, "is_polar": false, "nearest_neighbours_Å": {"Pt–P": 2.41, "La–P": 3.17, "Sr–Pt": 3.26}, "neighbours": {"Sr": "6 Pt at 3.26 Å and 6 P at 3.28 Å [SrP₆ octahedron, angles 79 to 101°]", "La": "6 P at 3.17 Å and 6 Pt at 3.19 Å [LaP₆ octahedron, angles 82 to 98°]", "Pt": "3 P at 2.41 Å, 3 La at 3.19 Å and 3 Sr at 3.26 Å [PtP₃ trigonal plane]", "P": "3 Pt at 2.41 Å, 3 La at 3.17 Å and 3 Sr at 3.28 Å"}, "lowest_mixture_of_other_formulas": [{"formula": "LaPtP", "space_group": "P6_3/mmc", "share_of_atoms": 0.5, "formation_energy_eV_per_atom": -1.553, "structure_is_from": "the Materials Project"}, {"formula": "SrPtP", "space_group": "P2_13", "share_of_atoms": 0.5, "formation_energy_eV_per_atom": -1.261, "structure_is_by_analogy": true}], "energy_above_that_mixture_meV_per_atom": -5}, "notes_on_the_results": {"notes": ["Through its 6 P, Sr shares faces with 2 La, edges with 6 Sr and 6 Pt, and corners with 12 La and 6 Pt. Through its 6 P, La shares faces with 2 Sr, edges with 6 La and 6 Pt, and corners with 12 Sr and 6 Pt. Through its 3 P, Pt shares edges with 3 Sr and 3 La, and corners with 3 Sr, 3 La and 6 Pt (Pt–P–Pt 120°).", "The formation energy is relative to fcc Sr (ferromagnetic in r²SCAN, unlike the real metal; the moments lower that metal by about 8 meV per Sr atom), double hcp La, fcc Pt and black P (measured enthalpies usually start from red P or else from white P, which lies higher).", "No lower state came from starting with parallel spins."]}, "run_times": {"relaxation_and_ground_state": ["The learned potential PET-MAD, first guess at the structure, which DFT may not use (6 atoms): 20 s on 4 vCPUs (AMD EPYC).", "Our DFT code, r²SCAN single point, 5 runs (6 atoms): from 9 s (300 k-points, light settings) to 19 s (882 k-points) on 4 vCPUs (Intel Xeon), summing to 68 s.", "Our DFT code, r²SCAN relaxation (6 atoms, 375 k-points, 5 steps): 20 s on 4 vCPUs (Intel Xeon).", "Our DFT code, r²SCAN single point with band energies (6 atoms, 450 k-points, bands at 212 k-points): 30 s on 4 vCPUs (Intel Xeon).", "Our DFT code, r²SCAN single point with density of states (6 atoms, 196 k-points, 1,568-point k-mesh for the density of states): 16 s on 4 vCPUs (Intel Xeon).", "Our DFT code, r²SCAN+SOC single point with density of states (6 atoms, 196 k-points, 1,568-point k-mesh for the density of states): 11 s on 16 vCPUs (AMD EPYC).", "Together these used 13 vCPU-minutes."]}}